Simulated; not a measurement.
{"formula": "Ba2Pd4Sn3Ge", "space_group": "P-4m2", "property": "plasma frequency and Fermi velocity", "method": {"name": "r²SCAN", "program": "The DFT code and BoltzTraP2 26.3.1", "known_error": "In our tests on 28 metals, its plasma frequencies missed the measured ones by 13% in the median and were mostly too high, most of all in the magnets Fe and FeSn, at 1.7 and 2.6 times the measured."}, "notes": ["BoltzTraP2 interpolated the bands from 594 irreducible k-points. The sums over the Fermi surface are at 300 K, without spin–orbit coupling. The plasma frequency is Drude's, unscreened. All electrons are taken to have one mean free path λ, which isn't calculated. Correlations that make electrons heavier are left out."], "structure": {"cell": {"a": 4.711, "c": 10.723}, "sites": [["Ba", "2g", 0, 0.5, 0.2546], ["Pd", "1a", 0, 0, 0], ["Pd", "1b", 0.5, 0.5, 0], ["Pd", "2g", 0, 0.5, 0.6198], ["Sn", "1c", 0.5, 0.5, 0.5], ["Sn", "2g", 0, 0.5, 0.8798], ["Ge", "1d", 0, 0, 0.5]], "relaxed_in": "r²SCAN", "starting_structure": "a calculated one from the Alexandria database"}, "values": {"plasma_frequency_eV": 4.31, "rms_fermi_velocity_1e5_m_per_s": 5.65, "resistivity_times_mean_free_path_1e-16_ohm_m2": 15.6, "lowest_plasma_frequency_eV": 2.76, "highest_plasma_frequency_eV": 4.91, "resistivity_times_mean_free_path_along_best_axis_1e-16_ohm_m2": 11.8, "resistivity_times_mean_free_path_along_worst_axis_1e-16_ohm_m2": 42.2}, "ground_state": {"method": "r²SCAN", "program": "dft", "energy_above_hull_meV_per_atom": 34, "magnetic_order": "none"}, "notes_on_the_results": {"notes": ["The plasma frequency is 4.91 eV in the ab plane and 2.76 along c, with a root mean square of 4.31. On their own k-mesh, these sums have 0.53 states per eV and atom at the Fermi level.", "The resistivity times λ is 11.8 × 10⁻¹⁶ Ω m² in the ab plane and 42.2 along c, with a harmonic mean of 15.6."]}, "run_times": {"this_property": ["r²SCAN single point with band energies (10 atoms, 196 k-points, bands at 40 k-points): 35 s on 4 vCPUs (AMD EPYC).", "r²SCAN single point with band energies, 6 runs (10 atoms, 196 k-points): from 12 s (bands at 98 k-points) to 51 s (bands at 320 k-points) on 16 vCPUs (AMD EPYC), summing to 3.2 min.", "BoltzTraP2, band interpolation and Boltzmann transport, 4 runs (10 atoms, 7 bands): from 5 s (98 irreducible k-points) to 10 s (594 irreducible k-points) on 4 vCPUs (AMD EPYC), summing to 29 s.", "Together these used 56 vCPU-minutes."]}}